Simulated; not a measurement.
{"formula": "TiAuZnAl", "space_group": "Pmmm", "property": "optical response and colour of a metal", "method": {"name": "r²SCAN", "program": "dft", "known_error": "In our tests on 21 metals, its reflectance near 633 nm missed the measured one by 4 percentage points in the median, but by 19 to 28 in copper, TiN and AuAl₂, and in an earlier test by 38 in VN."}, "notes": ["The spectrum is that of independent particles, without local fields or spin–orbit coupling. The free electrons' damping isn't calculated, but taken as 0.1 eV. The transitions between bands are smeared by 0.1 eV, and their lifetimes, which would smooth peaks and dips, are left out.", "A reflectance is a flat surface's at normal incidence, and the colour is that of its mirror reflection in daylight. They and ε are means over polarisations. The film is free-standing and has that mean ε, and the sunlight is AM1.5G. The sphere is far smaller than the wavelength, and a value for a range is a mean over photon energy. The dip is the lowest clear local minimum from 390 to 750 nm, and its place is only rough.", "r²SCAN puts the filled d bands of Au too high, so any transitions from them begin too low, in a true metal by some tenths of an eV. These are the figures of the magnetic order that is given, and can change much with that order. The plasma energy and colour can be far off if the moments are false.", "The lowest plasmon is taken as the first energy at which ε₁ rises through zero with an ε₂ under 2, or under 5 if that zero is sharp. The strongest peak of energy loss can lie far higher. Over 8 eV ε₁ often grazes zero, so the plasmon can be many eV wide, and another zero could have counted. Its energy hasn't been tested against measurement."], "caution": "The crystal's structure or ground state is in some doubt; see the notes after the results.", "structure": {"cell": {"a": 3.897, "b": 4, "c": 4.011}, "sites": [["Ti", "1a", 0, 0, 0], ["Au", "1g", 0, 0.5, 0.5], ["Zn", "1f", 0.5, 0.5, 0], ["Al", "1d", 0.5, 0, 0.5]], "relaxed_in": "r²SCAN", "starting_structure": "a calculated one from the Alexandria database"}, "values": {"unscreened_plasma_energy_of_free_electrons_eV": 4.04, "least_unscreened_plasma_energy_over_polarisations_eV": 3.09, "polarisation_of_plasmon_and_onset": "along c", "lowest_plasmon_eV": 13.97, "interband_onset_eV": null, "reflectance_percent": {"450 nm": 41, "550 nm": 48, "633 nm": 52, "650 nm": 53}, "permittivity_at_633_nm": {"ε1": -1.4, "ε2": 15}, "dip_in_reflectance": {"wavelength_nm": 400, "reflectance_percent": 39}, "interband_ε2": {"0.5 eV": 57, "0.75 eV": 50, "1 eV": 36, "1.25 eV": 28, "1.5 eV": 23, "2 eV": 15, "3 eV": 11, "5 eV": 13}, "plasmonic_quality_−ε1/ε2_at_633_nm": 0.09, "colour_CIELAB": {"L*": 75, "a*": 2, "b*": 8, "C*": 8}, "sunlight_absorbed_by_an_opaque_piece_percent": 44, "daylight_through_a_10_nm_film_percent": 32, "width_of_hyperbolic_range_eV": 0.0, "absorption_of_a_small_sphere_in_water_um2_per_um3": {"400 to 700 nm": 18, "700 to 1350 nm": 5.8}, "mean_interband_ε2_from_800_to_2500_nm": 39}, "ground_state": {"method": "r²SCAN", "program": "dft", "energy_above_hull_meV_per_atom": 28, "magnetic_order": "antiferromagnetic"}, "notes_on_the_results": {"notes": ["The free electrons' plasma energy is 4.04 eV (3.1 along a, 4.3 along b and 4.6 along c). The plasmon is given for light polarised along c, where the crystal conducts best. That polarisation's ε₁ first rises through zero at 2.85 eV, but with an ε₂ of 11 that is too damped to count as a plasmon. The lowest zero that is sharp, or has little loss, is the plasmon at 13.97 eV.", "Up to 8 eV, the mean ε₂ of the transitions between bands has local peaks of 68 at 0.6 eV and 17 at 4.5 eV. For light polarised along c, the ε₂ of the transitions between bands is already over 1 at 0.3 eV, the lowest energy that is looked at, so no onset is given. A clear window, in which it stays under 1 just above the plasmon, is looked for only where the plasmon lies under 5 eV.", "At 633 nm, by axis, ε is 1.7 + 14i along a, −5.0 + 14i along b and −0.95 + 18i along c. Depending on the polarisation, it reflects 46% along a, 56% along b and 53% along c, a contrast of 10 points.", "The absorption of a small sphere of it in water has no strong, clear peak between 0.5 and 5 eV, but rises to 40 μm² per μm³ by 5 eV. The sphere's plasmon needs ε₁ near −3.5 and a small ε₂.", "From 1.86 eV to 2.84 eV, ε₁ is negative for one polarisation and positive for another, and that is the widest of several such stretches. But to count as hyperbolic it has to be larger in size than ε₂ in both, and no such range is 0.05 eV wide. Within that stretch it comes nearest at 2.12 eV, where ε is 2.9 + 14i along a, −3.0 + 12i along b and −1.7 + 17i along c.", "The remaining notes are on the crystal's structure and ground state.", "Only some starts reach its moments, and DFT often gives such a metal moments that the real one lacks, so this one's may not be real."]}, "run_times": {"this_property": ["r²SCAN single point with independent-particle optics (8 atoms, 1,690 k-points, 845-point k-mesh for the optics, 96 bands, k·p interpolation between the k-points, spin-polarised): 67 s on 16 vCPUs (AMD EPYC)."]}}